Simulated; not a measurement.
{"property": "adsorption energy", "adsorbate": "C4F6", "adsorbate_name": "hexafluorobutadiene", "adsorbate_formula": "C4F6", "surface": "bare NiAl(110)", "series": ["Adsorption of the fluorocarbons on bare NiAl(110), changing the carbon frame", "Adsorption of C4F6 on bare silicides and aluminides, changing the compound"], "definition": "The energy of the slab with one adsorbate, less those of the relaxed clean slab and the free adsorbate, so that a negative one means binding. It has no zero-point, thermal or spin–orbit term.", "method": "Plane-wave PAW DFT, with a dipole correction and Gaussian smearing of 0.2 eV, extrapolated to none. r²SCAN+rVV10 relaxed the slabs at a cutoff of 570 eV with a shifted 2×2 mesh, and their energies are single points with a Γ-centred 3×3 mesh. rev-vdW-DF2 and vdW-DF2 each relaxed the lowest structure and its references again, with no search of its own (so a looser form may be lower in it) and with the slab scaled to its own lattice, at 510 eV (570 for vdW-DF2). The free adsorbate is in a box, at Γ with 0.01 eV of smearing, relaxed from a conformer that the learned potential OrbMol chose. The DFT code's cutoffs are the middle of a smooth edge, and its single points have its search for lower electronic states. The slab's runs have no spin.", "slab": "The slab was cut from the bulk crystal, with 4 atomic layers. The lowest 2 are held at the bulk's places. Its cell has 32 Ni and 32 Al, and one adsorbate on one side, which is 1.08 per nm².", "search": "The learned potential PET-MAD with D3 and another learned potential proposed poses from 240 starts and 64 further moves. DFT took a few steps in 17 trials, and went on to relax 5. The search was for the whole molecule, and didn't look for its reactions, whose products may lie much lower. Starts were put in contact, so a barrier may lie between the gas and a structure here.", "known_errors": "Against 16 measured energies of NH₃ and small organic molecules on Cu, Ag, Au and Pt, r²SCAN+rVV10 failed our check. It missed them by 0.22 eV on average (31% of their mean), always binding too strongly, and changes between like cases by 0.22 eV (42%). The other methods' errors in the energies were 11% in rev-vdW-DF2, 34% in vdW-DF2 and 55% in RPBE (4 cases). None of those adsorbates had F. Against the RPA on its own structures, on Cu, Ru, Mo and TiN, r²SCAN+rVV10 bound molecules more strongly by 0.42 eV on average (44%, in 38 cases), and atoms and radicals by 0.45 eV (12%, in 17). rev-vdW-DF2 did so by 21% and 13%. In 70 random cases, two searches that were at least as thorough as this one differed by over 0.05 eV in five (by up to 1.2 eV, or about 50%), and in a sixth only one of them found a minimum with the molecule whole. So a lower structure is missed in a few per cent or more. In 25 cases, 1.3 to 2 times the area moved the energy by 0.02 eV on average (1%), and 0.19 at most. On ten metallic faces two more held layers moved CO's and O's energies by 0.06 eV on average (2%), and by 0.13 at most.", "adsorption_energy_eV": {"r²SCAN+rVV10": -0.51, "rev-vdW-DF2": -0.4, "vdW-DF2": -0.39}, "agreement": "The 3 functionals agree on the sign. They span 0.12 eV, or 24% of r²SCAN+rVV10's value.", "lower_product_from_another_start": {"about": "So in r²SCAN+rVV10 the whole adsorbate is at best metastable. The barrier to this wasn't calculated and may be high, and other products may lie lower.", "binding": "It is split into 2 × F (bonded to the surface's Al) and C4F4 (bonded to the surface's Al and Ni). Within the adsorbate 2 C–F bonds opened.", "energy_from_the_same_zero_eV": {"r²SCAN+rVV10": -4.15, "rev-vdW-DF2": -3.86, "vdW-DF2": -4.22}}, "log10_of_the_desorption_rate_per_s": {"about": "Only an estimate, which takes the binding energy for the barrier. Its prefactor of 1e16 per second is assumed, and could be off by two or three powers of ten. Each 0.1 eV of error in the energy is about another, and r²SCAN+rVV10 mostly binds too strongly, so the true rate is probably higher, and may lie outside the range. A reaction may come first.", "150 °C": {"r²SCAN+rVV10": 10, "range_over_the_functionals": [10, 11]}, "300 °C": {"r²SCAN+rVV10": 12, "range_over_the_functionals": [12, 13]}}, "in_r²SCAN+rVV10": {"geometry": {"about": "A bond here is a distance within 0.4 Å of the sum of two covalent radii, or 0.3 Å with H.", "binding": "No atom of it is within bonding distance of the surface, and it has no ordinary hydrogen bond.", "pair_that_comes_nearest_to_a_bond_ang": {"adsorbate F to surface Al": 3.29}, "height_of_its_lowest_F_over_the_outermost_Al_and_Ni_ang": 3.35, "largest_move_in_the_slab_but_for_H_ang": {"Ni": 0.01}, "shortest_distance_to_its_periodic_images_ang": 5.83}, "parts_of_the_energy_eV": {"straining_the_slab": 0.0, "straining_the_adsorbate": 0.06, "between_its_periodic_images_without_the_slab": 0.0, "joining_the_two_in_those_shapes": -0.57}, "rVV10's_term_within_the_whole_eV": -0.37, "bader_charges_e": {"net_on_the_adsorbate's_atoms": -0.1}, "dipole_of_the_free_adsorbate_debye": 1.0, "work_function_clean_and_covered_eV": [4.87, 4.58], "structure": {"about": "In Å, from the slab's nearest atom, with z along the outward normal.", "cell_ang": [[11.43, 0.0, 0.0], [-5.715, 8.082, 0.0], [0.0, 0.0, 27.0]], "adsorbate": ["F -2.86 2.95 3.33", "C -1.87 2.08 3.35", "F -2.30 0.84 3.42", "C -0.59 2.46 3.32", "F -0.34 3.78 3.26", "C 0.57 1.60 3.32", "F 0.32 0.28 3.26", "C 1.85 1.97 3.35", "F 2.84 1.11 3.34", "F 2.28 3.21 3.42"], "nearest_atoms_of_the_slab": ["Al 0.00 0.00 0.00", "Al 0.00 4.05 0.00", "Al -2.86 4.05 0.01", "Al 2.86 0.00 0.01", "Ni 1.43 2.02 -0.18", "Ni -1.43 2.03 -0.18", "Al -2.86 0.00 0.01", "Al 2.86 4.05 0.01", "Ni -4.28 2.03 -0.18", "Ni 4.29 2.03 -0.18"]}}, "as_the_other_functionals_relaxed_it": {"rev-vdW-DF2": {"lattice_longer_by_percent": 0.8, "distance_from_its_F_to_Al_ang": 3.3}, "vdW-DF2": {"lattice_longer_by_percent": 2.8, "distance_from_its_F_to_Al_ang": 3.5}}, "orbital_levels_from_the_vacuum_eV": {"about": "An empty level within 1.2 eV of the vacuum is left out.", "r²SCAN+rVV10": {"free_adsorbate": {"highest_filled": -6.39, "lowest_empty": -1.8}}}, "runs_below": "They are those on the slab with its adsorbate, and any that ran out of memory. The references' had like inputs, and are left out with their warnings. The first steps were stopped after six on purpose, which the DFT code can call a failure.", "run_times": ["relaxations with a learned potential, and not DFT (74 atoms): 56 s on one shared H100.", "search for poses with the learned potential PET-MAD-S 1.6.0 and D3 (74 atoms): 952 s on 16 vCPUs (AMD EPYC).", "r²SCAN+rVV10 first steps from several poses in the DFT code, 5 runs (74 atoms): 268 to 1,538 s each on 8 vCPUs (AMD EPYC, Intel Xeon).", "r²SCAN+rVV10 relaxation, 4 runs (74 atoms): 86 to 1,310 s each on 8 vCPUs (AMD EPYC, Intel Xeon).", "r²SCAN+rVV10 single point, 2 runs (74 atoms): 204 to 297 s each on 8 vCPUs (AMD EPYC).", "rev-vdW-DF2 relaxation, 2 runs (74 atoms): 411 to 449 s each on 8 vCPUs (Intel Xeon).", "rev-vdW-DF2 single point, 2 runs (74 atoms): 61 to 95 s each on 8 vCPUs (AMD EPYC).", "vdW-DF2 relaxation, 2 runs (74 atoms): 293 to 371 s each on 8 vCPUs (AMD EPYC).", "vdW-DF2 single point, 2 runs (74 atoms): 73 to 83 s each on 8 vCPUs (AMD EPYC)."]}